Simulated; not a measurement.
{"material": "amorphous Zr₀.₈Y₀.₂O₁.₉ on 4H-SiC", "family": "amorphous insulators on GaN and silicon carbide", "design": {"channel": "4H-SiC", "host": "Zr", "guest": "Y", "share": 0.2, "nitrogen": 0}, "what": "one cell of amorphous Zr₀.₈Y₀.₂O₁.₉", "formula": "Y6Zr24O57", "method": "Quenched from the melt with the learned potential PET-MAD, which also gave the vibrations, and relaxed with its cell in r²SCAN (our DFT code). The gap with vibrations is from one snapshot, so its difference from the gap at rest is noisy. A gap is at Γ. It passes over one filled level for every 20 anions, and up to as many empty ones that are spread over fewer than ten atoms. The optical permittivity is from r²SCAN in VASP.", "check_against_measurements": {"summary": "Barriers for holes were compared with 18 photoemission values from three groups, mostly of simple oxides on GaN. A change of insulator within one group's values was 0.63 eV off, against 1.03 eV for predicting no change, but among the metal oxides alone it was hardly better than predicting no change. Barriers for electrons failed the same check (1.6 eV off, no better than no change), and oxynitrides, the interface's own dipole and the other properties are unchecked.", "properties": {"barrier for holes": {"bar": "missed, with an error in a change of 0.63 eV, where 0.5 was allowed and predicting no change gives 1.03", "least_change_taken_as_resolved": "0.65 eV"}}, "failed": {"barrier for electrons": "an error in a change of 1.63 eV, against a bar of 0.50 and 1.60 for predicting no change"}}, "known_limit": "Against 12 measured cases on GaN and SiC, ten of this method's conduction edges were within about 0.8 eV, as often high as low. MgO's was about 3 eV too low, and that of an oxide of Al and Ti 1.5 eV too high. So a change in the barrier for electrons between insulators was no better than predicting none.", "caveats": ["By our own rule, a cell is partly crystallised if its cations' strongest Bragg peak is over half a perfect crystal's. Glassy ones have 0.15 to 0.4 of it, and some lie between.", "The hybrid's gaps of these glasses can miss those of real films by about 2 eV either way. Silica's is 9.9 eV against a measured 8.9 (Afanas'ev and Stesmans, 2000), and MgO's barriers on GaN are 2.3 eV for holes and 0.1 for electrons, against a measured 1.2 and 2.8 (Supardan and colleagues, 2019)."], "quench_ps": 14.4, "partly_crystallised": true, "density_g_cm3": 5.304, "optical_permittivity_zz": 4.471, "gap_ev": {"r2scan": 4.169, "hse06": 5.231, "dielectric_dependent_pbe0": 5.748, "dielectric_dependent_pbe0_with_vibrations": 5.899}, "cations": {"Y": {"anions_around": 7.0, "median_bond_angstrom": 2.353}, "Zr": {"anions_around": 6.417, "median_bond_angstrom": 2.12}}, "largest_force_left_ev_angstrom": 0.025, "structure_from_learned_potential": {"lattice_angstrom": [[10.448, 0.0, 0.0], [0.0, 10.448, 0.0], [0.0, 0.0, 10.448]], "sites_fractional": [["O", 0.0027, 0.4718, 0.5029], ["O", 0.6308, 0.0705, 0.8984], ["O", 0.1364, 0.0597, 0.549], ["Zr", 0.7836, 0.9748, 0.8178], ["O", 0.071, 0.7837, 0.3433], ["Zr", 0.8011, 0.722, 0.081], ["O", 0.3158, 0.8885, 0.8176], ["O", 0.5136, 0.6693, 0.524], ["O", 0.7148, 0.852, 0.4241], ["Zr", 0.8461, 0.4349, 0.8627], ["O", 0.3193, 0.5699, 0.6377], ["O", 0.1929, 0.3063, 0.3511], ["O", 0.4065, 0.7471, 0.3019], ["Zr", 0.9896, 0.6065, 0.364], ["O", 0.8855, 0.3112, 0.7183], ["Zr", 0.3272, 0.7144, 0.4869], ["O", 0.933, 0.9973, 0.3873], ["O", 0.1359, 0.9963, 0.0342], ["Zr", 0.5569, 0.2533, 0.4111], ["Zr", 0.5619, 0.5017, 0.9517], ["O", 0.7638, 0.5282, 0.0214], ["O", 0.6825, 0.8427, 0.6896], ["O", 0.9874, 0.6711, 0.1183], ["O", 0.1984, 0.7147, 0.0413], ["O", 0.9627, 0.2193, 0.5052], ["Zr", 0.3856, 0.6872, 0.1135], ["O", 0.468, 0.3853, 0.7649], ["Y", 0.8316, 0.3797, 0.1885], ["O", 0.0167, 0.458, 0.2359], ["O", 0.4861, 0.1291, 0.5858], ["O", 0.7519, 0.3156, 0.3719], ["Zr", 0.0902, 0.8493, 0.1592], ["O", 0.6407, 0.3277, 0.5936], ["Zr", 0.118, 0.5178, 0.0739], ["O", 0.9251, 0.7208, 0.5401], ["O", 0.9803, 0.184, 0.2002], ["O", 0.3905, 0.181, 0.3379], ["O", 0.5525, 0.321, 0.2196], ["Zr", 0.2176, 0.4196, 0.5054], ["O", 0.1977, 0.8098, 0.6016], ["O", 0.4451, 0.3552, 0.0098], ["Zr", 0.0258, 0.8827, 0.5223], ["Zr", 0.315, 0.0135, 0.9587], ["Zr", 0.6114, 0.957, 0.5442], ["O", 0.1897, 0.9943, 0.2832], ["O", 0.1685, 0.5034, 0.889], ["O", 0.678, 0.8335, 0.1853], ["Y", 0.627, 0.6795, 0.3419], ["Zr", 0.037, 0.1693, 0.0162], ["O", 0.6616, 0.5512, 0.7799], ["Zr", 0.0804, 0.1441, 0.361], ["Zr", 0.7887, 0.6789, 0.6771], ["Y", 0.3116, 0.0174, 0.6483], ["O", 0.2014, 0.2807, 0.0552], ["O", 0.7282, 0.5516, 0.5395], ["Zr", 0.5747, 0.2052, 0.7451], ["O", 0.9092, 0.115, 0.8802], ["Y", 0.2788, 0.3268, 0.8458], ["Zr", 0.0174, 0.1597, 0.6919], ["O", 0.4181, 0.1219, 0.101], ["Zr", 0.5908, 0.1976, 0.0489], ["Y", 0.4033, 0.9807, 0.2797], ["Zr", 0.8392, 0.3687, 0.5332], ["Zr", 0.3478, 0.3103, 0.1906], ["O", 0.2005, 0.5894, 0.4092], ["O", 0.9081, 0.901, 0.1364], ["O", 0.5621, 0.6074, 0.1247], ["Zr", 0.7785, 0.9838, 0.2683], ["O", 0.7128, 0.0849, 0.6621], ["Zr", 0.5301, 0.498, 0.6186], ["O", 0.2923, 0.5081, 0.1632], ["O", 0.7375, 0.1402, 0.149], ["O", 0.1549, 0.142, 0.8366], ["O", 0.9628, 0.3645, 0.9998], ["Y", 0.2467, 0.6833, 0.808], ["O", 0.6154, 0.0642, 0.3682], ["O", 0.9192, 0.5883, 0.7832], ["O", 0.4275, 0.4036, 0.4716], ["O", 0.4009, 0.1403, 0.8241], ["O", 0.3834, 0.8818, 0.0867], ["O", 0.8073, 0.5956, 0.2787], ["O", 0.4203, 0.6304, 0.9167], ["O", 0.1752, 0.3071, 0.655], ["O", 0.7979, 0.8003, 0.9063], ["O", 0.9436, 0.9653, 0.683], ["O", 0.6744, 0.3215, 0.9112], ["O", 0.4203, 0.9077, 0.5003]]}, "structure_after_r2scan": {"lattice_angstrom": [[10.389, -0.076, -0.026], [-0.076, 10.462, -0.036], [-0.026, -0.036, 10.47]], "sites_fractional": [["O", 0.005, 0.4708, 0.5052], ["O", 0.6282, 0.0695, 0.8985], ["O", 0.137, 0.0597, 0.5499], ["Zr", 0.7801, 0.9737, 0.8188], ["O", 0.0696, 0.7823, 0.3412], ["Zr", 0.7958, 0.7211, 0.0797], ["O", 0.3121, 0.8867, 0.8188], ["O", 0.5162, 0.6682, 0.5218], ["O", 0.7189, 0.8557, 0.4238], ["Zr", 0.848, 0.4346, 0.8644], ["O", 0.3201, 0.57, 0.6361], ["O", 0.1939, 0.3088, 0.3515], ["O", 0.4081, 0.7477, 0.3007], ["Zr", 0.9906, 0.6056, 0.3689], ["O", 0.8864, 0.3105, 0.7201], ["Zr", 0.33, 0.7152, 0.4857], ["O", 0.9353, 0.9964, 0.3867], ["O", 0.1338, 0.9964, 0.0358], ["Zr", 0.5568, 0.2529, 0.4107], ["Zr", 0.5623, 0.5022, 0.9491], ["O", 0.7627, 0.5242, 0.0211], ["O", 0.6833, 0.8428, 0.6869], ["O", 0.9828, 0.6704, 0.1075], ["O", 0.1986, 0.7119, 0.0429], ["O", 0.9625, 0.2181, 0.5061], ["Zr", 0.3881, 0.6889, 0.1116], ["O", 0.4675, 0.3849, 0.7634], ["Y", 0.8308, 0.3809, 0.1899], ["O", 0.0174, 0.4611, 0.2364], ["O", 0.4864, 0.1278, 0.585], ["O", 0.7528, 0.3166, 0.3726], ["Zr", 0.0882, 0.8473, 0.1577], ["O", 0.6412, 0.3263, 0.5938], ["Zr", 0.1175, 0.5184, 0.0744], ["O", 0.9271, 0.7191, 0.5423], ["O", 0.98, 0.1829, 0.2025], ["O", 0.3895, 0.1808, 0.3368], ["O", 0.5525, 0.3221, 0.2199], ["Zr", 0.2182, 0.4207, 0.508], ["O", 0.1986, 0.8105, 0.5987], ["O", 0.4456, 0.3563, 0.0105], ["Zr", 0.0256, 0.8833, 0.5215], ["Zr", 0.3125, 0.0131, 0.9581], ["Zr", 0.6137, 0.9587, 0.5434], ["O", 0.1894, 0.9945, 0.2837], ["O", 0.168, 0.5007, 0.8897], ["O", 0.6761, 0.8368, 0.1859], ["Y", 0.6295, 0.6826, 0.3415], ["Zr", 0.035, 0.1683, 0.0179], ["O", 0.6622, 0.5522, 0.7795], ["Zr", 0.0828, 0.144, 0.3616], ["Zr", 0.7913, 0.6797, 0.681], ["Y", 0.3122, 0.0138, 0.6482], ["O", 0.2002, 0.2829, 0.0572], ["O", 0.731, 0.5499, 0.5429], ["Zr", 0.5743, 0.2057, 0.745], ["O", 0.9073, 0.1135, 0.881], ["Y", 0.2786, 0.3264, 0.8472], ["Zr", 0.0162, 0.1586, 0.6921], ["O", 0.4166, 0.1224, 0.1004], ["Zr", 0.5888, 0.1987, 0.0472], ["Y", 0.4031, 0.9812, 0.2788], ["Zr", 0.8399, 0.3666, 0.5359], ["Zr", 0.3476, 0.3133, 0.1912], ["O", 0.2009, 0.589, 0.4095], ["O", 0.9062, 0.9, 0.1355], ["O", 0.568, 0.6141, 0.1207], ["Zr", 0.7791, 0.9862, 0.2667], ["O", 0.7144, 0.0861, 0.6644], ["Zr", 0.5324, 0.4973, 0.6171], ["O", 0.2947, 0.5103, 0.1628], ["O", 0.7352, 0.1426, 0.1485], ["O", 0.1526, 0.1437, 0.8398], ["O", 0.9617, 0.3632, 0.002], ["Y", 0.2444, 0.68, 0.8075], ["O", 0.616, 0.0651, 0.3691], ["O", 0.9218, 0.5887, 0.7857], ["O", 0.4292, 0.4036, 0.47], ["O", 0.4001, 0.1391, 0.8237], ["O", 0.3805, 0.8827, 0.0864], ["O", 0.8085, 0.5971, 0.2789], ["O", 0.4195, 0.6291, 0.9159], ["O", 0.1755, 0.3068, 0.6558], ["O", 0.7921, 0.7973, 0.9046], ["O", 0.9437, 0.9637, 0.6834], ["O", 0.673, 0.3209, 0.9072], ["O", 0.4218, 0.9066, 0.4998]]}, "run_times": ["r²SCAN and HSE06 on the channel's crystal in our DFT code (8 atoms): 8 s on 16 vCPUs (Intel Xeon).", "melt, quench and vibrations of the glass with PET-MAD, 6 runs (87 atoms): 726 to 2,023 s each on 4 vCPUs (AMD EPYC, Intel Xeon).", "r²SCAN relaxation of the glass in our DFT code, 6 runs (87 atoms): 100 to 357 s each on 16 vCPUs (AMD EPYC, Intel Xeon).", "levels of the glass in our DFT code, once with HSE06 and twice with dielectric-dependent PBE0, 6 runs (87 atoms): 132 to 382 s each on 16 vCPUs (AMD EPYC).", "melt and quench of the insulator on the channel with PET-MAD, 10 runs (267 atoms): 751 to 1,616 s each on 16 vCPUs (AMD EPYC, Intel Xeon).", "r²SCAN relaxation of the stack in our DFT code, 10 runs (363 atoms): 174 to 287 s each on 16 vCPUs (AMD EPYC, Intel Xeon)."]}